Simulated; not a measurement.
{"formula": "TlGeBrF2", "space_group": "P2_1/m", "property": "electric field gradients and quadrupole couplings", "method": {"name": "r²SCAN+rVV10", "program": "dft", "known_error": "In our tests on 74 crystals, 83 quadrupole couplings of various elements lay typically 10% from the measured ones, and within 25% four times in five, though small ones can be far off."}, "notes": ["The gradients are for atoms at rest. Vzz is the tensor's principal value of largest size. A coupling is the size of eQVzz/h, for the isotope's tabulated quadrupole moment Q (Stone, IAEA, INDC(NDS)-0833, 2021).", "Spin–orbit coupling is left out, which can move the gradients at and beside Tl. In our tests it moved some heavy elements' by next to nothing, and Bi's in Bi₂Se₃ by over half.", "We haven't compared a gradient at Tl with measurement, so the known error doesn't cover it.", "The remaining notes are on the crystal's structure and ground state.", "Without spin–orbit coupling, the gap in r²SCAN+rVV10 of a halide of Tl or Pb is typically about 10% too narrow.", "With spin–orbit coupling a gap in r²SCAN+rVV10 is usually too narrow, so it needn't be nearer the real one than the gap without."], "values": {"sites": {"Tl": {"Vzz_1e21_V_per_m2": 3.76, "asymmetry": 0.38}, "Ge": {"Vzz_1e21_V_per_m2": -17.2, "asymmetry": 0.43, "isotope": "73Ge", "quadrupole_coupling_size_MHz": 81.4, "highest_NQR_line_MHz": 13.4}, "Br": {"Vzz_1e21_V_per_m2": 19.5, "asymmetry": 0.01, "Vzz_axis": "towards a neighbouring Ge", "isotope": "79Br", "quadrupole_coupling_size_MHz": 146, "highest_NQR_line_MHz": 72.8}, "F": {"Vzz_1e21_V_per_m2": 10.3, "asymmetry": 0.15}}}, "structure": {"cell": {"a": 5.772, "b": 6.136, "c": 7.239, "beta": 114.04}, "sites": [["Tl", "2e", 0.1815, 0.25, 0.3453], ["Ge", "2e", 0.3315, 0.25, 0.8947], ["Br", "2e", 0.7559, 0.25, 0.8404], ["F", "4f", 0.2077, 0.0367, 0.7027]], "relaxed_in": "r²SCAN+rVV10", "starting_structure": "a calculated one, made by putting other elements into a structure from the Materials Project or the Crystallography Open Database and relaxing it with the learned potential PET-OMat"}, "ground_state": {"method": "r²SCAN+rVV10", "program": "dft", "energy_above_hull_meV_per_atom": 63, "magnetic_order": "none"}, "notes_on_the_results": {"notes": ["By Löwdin's projections, Br's p orbital along the axis of Vzz holds 1.63 electrons, and the two across it 1.84 each on average. These counts move charge from anions to cations, so they compare only between sites with like neighbours, and to about 0.03 electron. In our tests such counts followed large changes of a gradient, but not always those of about 10%."]}, "run_times": {"this_property": ["r²SCAN+rVV10 single point with electric field gradients (10 atoms, 160 k-points): 32 s on 4 vCPUs (Intel Xeon).", "r²SCAN+rVV10 single point (10 atoms, 160 k-points): 19 s on 4 vCPUs (Intel Xeon).", "Together these used 3.4 vCPU-minutes."]}}